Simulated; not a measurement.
{"material": "amorphous La₅₃Te₄₇ oxide", "nominal_atomic_percent": {"La": 19.38, "O": 63.44, "Te": 17.18}, "how_its_cells_were_made": "The learned potential PET-MAD-S 1.6 cooled 6 melts of about 101 atoms (starting temperature 3400 to 3800 K) at 75 to 250 K/ps, with its pressure corrected to DFT's, to 45% of their starting temperature, and then to 300 K in a few ps. VASP, in r²SCAN+rVV10 without spin, then relaxed each glass's atoms and volume at 0 K. Springs kept the hot anions from pairing. So fast a quench leaves more disorder than a real glass has, and the composition may really crystallise or unmix.", "cell": "Number 1 of 6. One cell's values scatter about the glass's.", "atoms_in_the_cell": {"La": 20, "O": 64, "Te": 17}, "structure": {"method": "A learned potential's quench, last relaxed in r²SCAN+rVV10 by our DFT code.", "cubic_cell_side_angstrom": 11.9, "positions_angstrom": {"La": [[0.09, 9.8, 0.53], [2.81, 2.97, 4.75], [5.1, 9.17, 2.97], [11.63, 0.75, 2.88], [4.36, 3.75, 11.07], [4.48, 6.37, 5.44], [0.1, 1.22, 10.73], [3.52, 0.47, 8.3], [9.35, 0.27, 8.71], [8.86, 2.72, 0.33], [10.33, 4.39, 8.76], [0.71, 6.57, 6.58], [6.36, 3.95, 2.96], [4.07, 7.11, 8.81], [9.16, 8.83, 10.23], [6.03, 3.46, 6.86], [9.15, 6.32, 1.28], [1.75, 9.79, 5.23], [10.03, 4.34, 4.41], [5.81, 0.66, 1.26]], "O": [[9.44, 9.55, 0.68], [11.64, 4.87, 2.75], [4.82, 6.05, 11.07], [0.27, 10.05, 2.98], [3.82, 10.87, 4.66], [0.42, 7.69, 4.41], [4.35, 1.52, 6.2], [0.18, 9.05, 6.92], [5.94, 8.19, 4.9], [5.42, 11.01, 7.98], [9.93, 2.16, 9.93], [9.59, 6.7, 3.73], [11.53, 11.73, 7.77], [2.21, 2.39, 11.53], [1.98, 8.01, 9.62], [10.77, 4.93, 6.55], [7.62, 2.95, 4.93], [6.03, 8.21, 7.94], [7.15, 5.75, 4.6], [0.05, 6.17, 8.94], [0.45, 0.04, 5.1], [4.16, 6.26, 2.47], [8.54, 0.88, 6.53], [1.63, 11.82, 9.65], [11.05, 5.13, 11.89], [11.36, 2.62, 1.0], [9.94, 1.82, 4.24], [4.61, 1.48, 3.52], [11.19, 7.84, 1.83], [8.89, 6.75, 8.98], [2.29, 10.55, 7.43], [2.67, 5.02, 9.61], [0.37, 2.71, 4.76], [2.88, 7.42, 6.76], [5.08, 2.56, 8.95], [0.51, 3.19, 9.09], [11.35, 8.03, 10.88], [1.1, 0.15, 0.86], [8.8, 4.33, 2.21], [6.59, 5.5, 1.13], [3.02, 8.22, 3.81], [4.85, 4.1, 4.87], [2.04, 4.49, 6.86], [8.64, 4.86, 10.86], [2.35, 8.93, 0.49], [4.69, 10.36, 0.91], [1.86, 2.18, 2.55], [2.29, 5.55, 4.37], [7.42, 7.46, 11.41], [5.08, 5.39, 7.49], [6.58, 2.84, 11.13], [10.08, 0.39, 0.87], [6.09, 11.19, 3.22], [7.42, 7.97, 2.68], [7.89, 4.25, 8.28], [1.77, 1.72, 6.87], [4.36, 2.74, 1.23], [7.6, 0.46, 11.28], [4.88, 0.61, 10.68], [4.76, 8.63, 10.69], [10.54, 10.83, 10.22], [7.46, 1.93, 2.1], [8.02, 10.12, 8.6], [9.54, 11.06, 3.16]], "Te": [[7.5, 5.62, 9.56], [0.68, 10.25, 8.44], [8.25, 1.16, 4.68], [10.91, 8.58, 3.53], [5.79, 7.06, 0.44], [2.36, 6.7, 2.88], [6.45, 1.36, 9.93], [0.38, 4.27, 1.12], [2.76, 1.36, 1.13], [2.24, 3.56, 8.45], [7.8, 7.51, 4.49], [5.18, 0.26, 4.82], [6.66, 9.81, 7.29], [3.59, 9.91, 11.35], [8.73, 11.1, 1.48], [0.01, 1.49, 6.22], [0.86, 6.8, 10.5]]}}, "density": {"method": "The volume that VASP's r²SCAN+rVV10 gave after the learned potential's quench.", "known_error": "It was 4% from the measured density (root mean square) in 45 oxide glasses and dense films.", "g_per_cm3": 5.88}, "thermal_conductivity": {"method": "Calculated by the harmonic theory of Allen and Feldman, in r²SCAN+rVV10 without spin, by our plane-wave PAW DFT code. That relaxed the cell's atoms again at its volume, to 0.003 eV/Å, and found its force constants by perturbation theory, at 500 eV and Γ. They were interpolated to 4×4×4 wavevectors, with the long-ranged forces of the Born charges. A mode's diffusivity sums its couplings to the others by the heat flux, and we gave that sum's delta function a Gaussian's standard deviation of 0.8 meV, which is four spacings of the lower half of the modes. The modes have Bose–Einstein statistics, and the structure is frozen at every temperature. Anharmonicity, the long free paths of sound waves, any electrons' heat and a film's interfaces are left out.", "known_error": "It usually reads low, and it failed its check on films. For about 55 bulk oxide glasses at room temperature, it gave a median 0.8 of the measured value, and 0.65 to 1.1 for eight in ten. About a quarter of those were measured as diffusivities, which we multiplied by our own heat capacities. For 19 oxide and nitride films the median was 0.8 too, but that range was 0.5 to 1.6, and it predicted the changes between one laboratory's films no better than assuming none. In–Zn and In–Ga–Zn oxides read 0.45 to 0.75, and no oxide of Hf or Zr could be checked. Other temperatures are nearly unchecked, and the cold values can be much lower still, as Si₃N₄'s was at 100 K.", "at_300_k_w_per_m_k": 0.546, "along_x_y_and_z_at_300_k_w_per_m_k": [0.555, 0.545, 0.537], "by_temperature_w_per_m_k": {"100 K": 0.334, "150 K": 0.422, "200 K": 0.48, "250 K": 0.519, "300 K": 0.546, "400 K": 0.578, "500 K": 0.596, "600 K": 0.607}}, "dielectric_response": {"method": "Perturbation theory in r²SCAN+rVV10 by our DFT code, on a shifted 2×2×2 mesh, with the ions' part from the harmonic modes at Γ. One soft mode can dominate that part in a cell.", "known_error": "These weren't themselves checked against measurements. In 356 oxide cells both constants were a median 2% above those of a method in VASP, whose static constant erred by about 25% against measured oxides. That one was 1.6 to 1.8 times too high for five of nine films with much La or Zr, and only 0.4 to 0.6 of the four highest measured constants, those of Nb₂O₅, SrTa₂O₆, LaLuO₃ and a bismuth borate.", "electronic_dielectric_constant": 4.22, "static_dielectric_constant": 19.9, "mean_born_charges_e": {"La": 4.23, "O": -2.28, "Te": 3.6}}, "notes_on_the_results": {"remarks": ["1 of the 6 melts showed Bragg peaks at first, and ended amorphous only when cooled again, faster."]}, "run_times": ["r²SCAN+rVV10 relaxation, perturbation theory with a field and Allen–Feldman sums in our DFT code (101 atoms): 908 s on 16 vCPUs (AMD EPYC)."]}